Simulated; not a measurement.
{"formula": "MoZn5Al8", "space_group": "I-4m2", "property": "Bader charges", "method": {"name": "r²SCAN, with Bader's analysis of the density", "program": "our DFT code", "known_error": "In our tests on over 100 crystals, our DFT code's and VASP's mean charges of an element differed by 0.01 e in the median, and by about 0.3 e at most, in perchlorates, where our DFT code's match a calculation with all the electrons."}, "notes": ["Sites are numbered by element in the order of the structure's list, and are given only where an element's atoms differ by 0.05 e or more.", "A Bader charge is not an oxidation state: in a salt it's usually smaller, and in an alloy it also counts how the atoms share the space.", "Our own script averages the atoms' charges, and gives any maximum of the density on a bond between two like atoms of a non-metal or metalloid to those atoms.", "Electrons between the atoms, as in an electride, count as an atom's unless the density has a maximum there."], "structure": {"cell": {"a": 8.402, "c": 6.424}, "sites": [["Mo", "2a", 0, 0, 0], ["Zn", "2c", 0, 0.5, 0.25], ["Zn", "8i", 0.28, 0, 0.286], ["Al", "8g", 0.2192, 0.2192, 0], ["Al", "8i", 0.1865, 0, 0.6785]], "relaxed_in": "r²SCAN", "starting_structure": "a calculated one from the Alexandria database"}, "values": {"mean_charges_e": {"Mo": -3.21, "Zn": -0.5, "Al": 0.72}, "charges_of_unlike_sites_e": {"Zn1": -0.38, "Zn2": -0.53, "Al1": 0.74, "Al2": 0.69}, "mean_basin_volumes_Å3": {"Mo": 30.0, "Zn": 18.4, "Al": 13.1}}, "ground_state": {"method": "r²SCAN", "program": "our DFT code", "energy_above_hull_meV_per_atom": 111, "magnetic_order": "none"}, "run_times": {"this_property": ["Our DFT code, r²SCAN single point with Bader charges (14 atoms, 8×8×8 k-mesh): 2.2 min on 4 vCPUs (Intel Xeon)."]}}